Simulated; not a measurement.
{"formula": "Rb3CuSi4", "space_group": "Pmmn", "property": "spin–orbit splittings at the band edges", "method": {"name": "r²SCAN with spin–orbit coupling", "program": "dft", "known_error": "In our tests on 11 semiconductors with no atom heavier than tellurium, r²SCAN's split-off energies were typically 5% under the measured ones (in Carrier and Wei, arXiv:cond-mat/0403409), while its gaps are usually too narrow, and its spin splittings have had only one test against measurement (Sakano et al., arXiv:1205.3005)."}, "notes": ["The bands, and so the gap, were made self-consistent with spin–orbit coupling, with no atom moved.", "The crystal has an inversion, which with time reversal keeps every level twofold, so no band's spins are split.", "Coordinates of k are in the reciprocal axes of the conventional cell.", "The remaining notes are on the crystal's structure and ground state.", "In an intermetallic compound, boride, carbide or silicide of a transition metal, the gap in r²SCAN can be too wide as well as too narrow."], "structure": {"origin_choice": 2, "cell": {"a": 6.912, "b": 12.499, "c": 5.711}, "sites": [["Rb", "2a", 0.25, 0.25, 0.0597], ["Rb", "4e", 0.25, 0.0172, 0.6575], ["Cu", "2b", 0.25, 0.75, 0.8062], ["Si", "4e", 0.25, 0.6504, 0.1625], ["Si", "4f", 0.5707, 0.25, 0.5515]], "relaxed_in": "r²SCAN", "starting_structure": "a guess, made by putting other elements into another crystal's structure, and relaxing or resizing it with learned potentials"}, "values": {"r²SCAN_gap_without_the_coupling_eV": 1.2, "r²SCAN_gap_with_the_coupling_eV": 1.19, "valence_top_at": "near k = (0.23, 0, 0)", "conduction_bottom_at": "zone-boundary point k = (0.5, 0.5, 0)", "valence_spin_splitting_meV": 0, "valence_spin_splitting_coefficient_α_eV_Å": 0, "conduction_spin_splitting_meV": 0, "conduction_spin_splitting_coefficient_α_eV_Å": 0}, "ground_state": {"method": "r²SCAN", "program": "dft", "energy_above_hull_meV_per_atom": 0, "magnetic_order": "none"}, "notes_on_the_results": {"notes": ["Without the coupling, neither edge is a threefold level that lies clear of the other bands, so no split-off energy is given."]}, "run_times": {"this_property": ["r²SCAN+SOC single point with band energies (16 atoms, 24 k-points, with a search for the band edges over many further k-points): 25 s on 16 vCPUs (AMD EPYC)."]}}